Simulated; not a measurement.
{"formula": "Ti3Mo", "space_group": "Fm-3m", "property": "orbital make-up of the electronic states", "method": {"name": "r²SCAN, with Löwdin's projections of the states", "program": "our DFT code", "known_error": "In our tests on 61 crystals, our DFT code and VASP agreed within 0.05 eV on a centre and 1 point on a share nine times in ten, but another choice of orbitals often changes a share by 10 to 60% of itself, and typically moves a centre by 0.1 eV, or by 0.3 for an early metal's d and 0.7 for a metal's p."}, "notes": ["Our DFT code projects the states on free atoms' orbitals, made orthogonal by Löwdin's method, and our own script averages over energy, so counts and shares are approximate.", "A shell's centre is the mean energy of the middle 80% of its filled states, over all its element's atoms, and its marks are the means around their 10% and 90% points. Its count includes its share of the bonds, so a formally empty shell has one too.", "Energies are from the Fermi level, and states are counted down to −17 eV. A shell may have gaps between its marks, so its centre is a mean and needn't be a level. Weight in a distant band can pull a mark far out, and the centre too.", "Densities of states are of both spins, and are converged to about 5%, except beside narrow peaks and in dips. Those at the Fermi level are averaged over about 0.1 eV, so beside a steep edge they take in its tail.", "The rest of the states lies in shells that aren't named, such as most elements' outer s, or in no orbital, as between the atoms. Most metals' empty p shells aren't projected on, so their neighbours' counts and shares take in part of that weight.", "The remaining notes are on the crystal's structure and ground state.", "r²SCAN can give a metal moments that are too large, or that the real one lacks, and can choose the wrong order."], "caution": "The crystal's structure or ground state is in some doubt; see the notes after the results.", "values": {"filled_shells": {"Ti 3d": {"electrons_per_atom": 2.9, "centre_eV": -1.31, "lower_mark_eV": -2.8, "upper_mark_eV": -0.2}, "Mo 4d": {"electrons_per_atom": 5.6, "centre_eV": -1.62, "lower_mark_eV": -2.9, "upper_mark_eV": -0.6}}, "states_at_the_fermi_level_per_eV_per_atom": 1.28, "mean_states_per_eV_per_atom_in_ranges_from_the_fermi_level": {"−1.5 to 0 eV": 1.5, "−0.3 to 0 eV": 1.47, "0 to 0.3 eV": 1.22, "0 to 1.5 eV": 0.95}, "shares_at_the_fermi_level_percent": {"Ti 3d": 67, "Mo 4d": 16, "the rest": 16}, "states_at_the_fermi_level_per_eV_per_atom_of_its_element": {"Ti 3d": 1.15, "Mo 4d": 0.84}}, "structure": {"cell": {"a": 6.419}, "sites": [["Ti", "4a", 0, 0, 0], ["Ti", "8c", 0.25, 0.25, 0.25], ["Mo", "4b", 0.5, 0.5, 0.5]], "relaxed_in": "r²SCAN", "starting_structure": "a calculated one from the Open Quantum Materials Database"}, "ground_state": {"method": "r²SCAN", "program": "our DFT code", "energy_above_hull_meV_per_atom": 57, "magnetic_order": "ferrimagnetic"}, "notes_on_the_results": {"notes": ["Within 1.5 eV of the Fermi level the density of states, per eV and atom and averaged over about 0.1 eV, is highest (1.97) at −1.00 eV. It stays above half of that from −1.53 to +0.38 eV, which reaches beyond those 1.5 eV. Within 1.5 eV of the Fermi level it is lowest (0.57) at the upper end of that range.", "The remaining notes are on the crystal's structure and ground state.", "Another structure of this formula, one built by analogy with a form of Zr₃Mo, in space group Immm, lies 37 meV per atom below the crystal."]}, "run_times": {"this_property": ["Our DFT code, r²SCAN single point with density of states (4 atoms, 10×10×10 k-mesh, 18×18×18 k-mesh for the density of states, spin-polarised): 46 s on 4 vCPUs (Intel Xeon)."]}}